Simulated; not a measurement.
{"formula": "Ni2PtAu", "space_group": "Pmmm", "property": "magnetic ground state among collinear orders", "method": {"name": "r²SCAN", "program": "dft", "known_error": "On metals of V to Ni other than oxides and halides in our tests, it told rightly whether a magnet has a net moment or is an antiferromagnet in 82 of 96, made strong magnets' net moments 14% too large on average, and gave moments to 13 of 22 that have no magnetic order. Its competing phases and elements may have used any of our builds. Put on one zero, their energies agreed within 0.13 meV per atom in nine of ten, but about one magnetic run in fifty ended in another state."}, "notes": ["The moments are spins alone, and a site's is that within a sphere whose radius is about 0.4 of its atom's shortest bond.", "The values with spin–orbit coupling rest on a further run, with no atom moved and the spins started along c. All the others leave it out.", "Moments that are too large can reverse the polarisation's sign, as they do in iron.", "In our tests r²SCAN made most magnetic metals' net moments too large, a few by over half. A weak moment can be several times too large, and even a large one may not be real."], "caution": "Some of these results are doubtful; see the notes after them.", "values": {"magnetic_order": "ferromagnetic", "kind_of_order_is_decided_in_this_method": true, "net_moment_μB_per_formula_unit": 1.97, "magnetisation_T": 0.42, "site_moments_μB": {"Ni": 0.88, "Pt": 0.33}, "spin_polarisation_at_fermi_level_percent": -67, "with_spin_orbit": {"sizes_of_spin_moments_μB": {"Ni": 0.84, "Pt": 0.31}, "net_spin_moment_μB_per_formula_unit": 1.88}, "without_it_on_the_same_k_points": {"sizes_of_spin_moments_μB": {"Ni": 0.86, "Pt": 0.31}, "net_spin_moment_μB_per_formula_unit": 1.92}, "list_of_orders": [{"order": "parallel spins", "energy_meV_per_magnetic_atom": 0}, {"order": "spins opposed in none of the Ni–Ni pairs at 2.56 Å, none at 2.76 Å, all at 2.95 Å and none at 3.60 Å", "energy_meV_per_magnetic_atom": 11.6}, {"order": "spins opposed in none of the Ni–Ni pairs at 2.56 Å, none at 2.76 Å, none at 2.95 Å and all at 3.60 Å (0.1 μB on Pt)", "energy_meV_per_magnetic_atom": 39}, {"order": "spins opposed in none of the Ni–Ni pairs at 2.56 Å, all at 2.76 Å, none at 2.95 Å and all at 3.60 Å (no moment on Pt)", "energy_meV_per_magnetic_atom": 48}, {"order": "spins opposed in all of the Ni–Ni pairs at 2.56 Å, none at 2.76 Å, none at 2.95 Å and all at 3.60 Å (no moment on Pt)", "energy_meV_per_magnetic_atom": 49}]}, "structure": {"cell": {"a": 2.758, "b": 3.601, "c": 5.502}, "sites": [["Ni", "2q", 0, 0, 0.2324], ["Pt", "1f", 0.5, 0.5, 0], ["Au", "1h", 0.5, 0.5, 0.5]], "relaxed_in": "r²SCAN", "starting_structure": "a calculated one from the Alexandria database"}, "ground_state": {"method": "r²SCAN", "program": "dft", "energy_above_hull_meV_per_atom": 80}, "notes_on_the_results": {"notes": ["By their coarse meshes of k-points, the list's energies can be several meV off.", "The polarisation is averaged over about 0.1 eV, and is negative since it favours the minority spin.", "This is the lowest state found from 18 collinear starts. The list's distances and energies, per Ni, are from rougher runs with fewer k-points, on the structure relaxed from parallel spins. With the two compared states relaxed and with the full k-points, the best other state lies 14.6 meV per Ni higher. The list leaves out further states, from +53 up."]}}